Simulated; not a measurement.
{"formula": "Rb4CePu3S8", "space_group": "R-3m", "property": "refractive index and optical absorption", "method": {"name": "r²SCAN+rVV10 by independent particles, moved to HSE06's gap, without excitons, local fields, phonons or spin–orbit coupling", "program": "dft", "known_error": "We have no test on magnets, and in our tests on 54 other crystals with direct gaps over 1.2 eV, it missed the refractive index measured below the gap by 3% on average."}, "notes": ["Spin–orbit coupling, which is left out, splits a partly filled f shell, and may change the gap and this spectrum markedly.", "The onsets share the error of HSE06's gap. We have no test on such magnets, and in our tests on four magnetic dioxides of actinides HSE06 missed the measured gap by 0.3 eV on average.", "Coordinates of k are in the reciprocal axes of the conventional cell.", "The remaining notes are on the crystal's structure and ground state.", "r²SCAN leaves the 4f electron of trivalent Ce at the Fermi level, which can make an insulator a metal. A partly filled 4f shell has several states in r²SCAN, and a calculation can end in one that is up to 0.1 eV per atom above the lowest.", "A partly filled 5f shell has several states in r²SCAN, and a calculation can end in one that is up to 0.1 eV per atom above the lowest, with another gap and another ranking of the magnetic orders.", "r²SCAN puts the filled 5f levels of plutonium too high and the empty ones too low, so the real gap may be much wider than r²SCAN's.", "r²SCAN+rVV10 can choose the wrong magnetic order, or give one to a crystal that really has none."], "caution": "Some of these results are doubtful; see the notes after them.", "values": {"refractive_index_at_long_wavelengths": 2.13, "electronic_permittivity": 4.53, "refractive_index_at_589_nm": 2.25, "refractive_index_at_589_nm_by_polarisation": {"across c": 2.35, "along c": 2.04}, "birefringence_at_long_wavelengths": 0.21, "birefringence_at_589_nm": 0.307, "abbe_number": null, "onset_of_direct_absorption_at_1_per_μm_eV": 2.39, "onset_above_band_gap_eV": 0.0, "onset_of_direct_absorption_at_10_per_μm_eV": 3.1, "direct_absorption_at_589_nm_per_μm": 0, "efficiency_of_an_ideal_solar_cell_0.5_μm_thick_by_direct_absorption_percent": 11.8}, "structure": {"cell": {"a": 8.364, "c": 22.714}, "sites": [["Rb", "3a", 0, 0, 0], ["Rb", "9e", 0.5, 0, 0], ["Ce", "3b", 0, 0, 0.5], ["Pu", "9d", 0.5, 0, 0.5], ["S", "6c", 0, 0, 0.2311], ["S", "18h", 0.1652, 0.8348, 0.1011]], "relaxed_in": "r²SCAN+rVV10", "starting_structure": "a calculated one from the Alexandria database"}, "ground_state": {"method": "r²SCAN+rVV10", "program": "dft", "energy_above_hull_meV_per_atom": 0, "magnetic_order": "ferromagnetic", "kind_of_order_is_decided_in_this_method": false}, "notes_on_the_results": {"notes": ["Every transition is moved up by 2.01 eV, which makes the least direct gap 2.39 eV, as in HSE06. That is also its band gap. The calculated cell is nearly 4 copies of a smaller one, whose bands it folds together, so the least direct gap here may be an indirect gap of that smaller cell.", "The transition across r²SCAN+rVV10's least direct gap, at the zone-boundary point k = (0, 0.5, 1) in this cell's folded zone, is forbidden or nearly so: its Kane energy 2|p|²/m is under 0.01 eV. No transition at that point up to 3.0 eV higher has a mean Kane energy of 1 eV.", "Some polarisation reaches 1 per μm at 2.39 eV, but from 2.73 to 2.91 eV none does, and only at 2.99 eV do they all. By axis, it is first reached at 2.39 eV across c and 2.99 eV along c. In between, the strongest absorption falls back to 0.20 per μm, at 2.87 eV.", "Up to 9 eV, the mean ε₂, smoothed by 0.1 eV, has peaks of 0.49 at 2.6 eV, 2.6 at 3.5 eV, 1.8 at 4.5 eV and 4.9 at 7.1 eV.", "The mean index rises by 0.1495 from 656 to 486 nm, for an Abbe number of 8.4, which doesn't count, since the crystal absorbs at or near those wavelengths.", "Sunlight (AM1.5G) offers 7.7 mA/cm² above the band gap of 2.39 eV, of which a film 500 nm thick on a mirror, with no reflection at its front, absorbs 6.1. With only the radiative loss of a perfect absorber with that gap, a film's efficiency would be 11.8%. That is as uncertain as the absorption near the edge.", "The shift exceeds the gap that it corrects, so the strength of the absorption near the edge is uncertain. Where that absorption is strong, the index is uncertain too, even at long wavelengths. In a magnet one shift for all transitions is crude, and those within an ion's own shell, which colour many such crystals, are missing. With Pu, spin–orbit coupling could lower the edge by anything from almost nothing to about 1.2 eV, and no value from this spectrum is corrected for that. If p, d or f levels of Pu form a band edge, spin–orbit coupling mixes them, which can brighten a weak or forbidden transition, though not one that parity forbids, and can shrink the spread between polarisations. r²SCAN+rVV10 misplaces the f levels of Ce and Pu, so the transitions from or to them are unreliable.", "A weaker band lies below the main absorption, and the onset at 1 per μm may be either's.", "The remaining notes are on the crystal's structure and ground state.", "The ground state's moments on plutonium are the spins alone, without the orbital moments that spin–orbit coupling brings. The real moments on plutonium, and their order, may be quite different, or they may vanish.", "The magnetic order is undecided, since the lowest states are too close to rank with confidence.", "The magnetic order is in doubt, since the runs that ranked the orders may have filled the orbitals differently.", "An earlier run with moments ended about 19 meV per atom below the ground state that is given, in a state of the electrons that the final runs didn't find again. So the crystal's energy is probably too high by about that, and the differences between its magnetic orders are in doubt."]}, "run_times": {"this_property": ["HSE06 single point with band energies, with its SCF unconverged (16 atoms, 16 k-points, bands at 2 k-points, spin-polarised): 43 s on 16 vCPUs (Intel Xeon).", "HSE06 single point with band energies, 2 runs (16 atoms, 16 k-points, bands at 2 k-points, spin-polarised): 2.6 to 5.4 min each on 16 vCPUs.", "PBEsol+U single point, 6 runs (16 atoms, 9 k-points, spin-polarised): 31 s to 4.2 min each on 4 vCPUs (Intel Xeon), summing to 17 min.", "PBEsol+U search for the lowest filling of the orbitals (16 atoms, 9 k-points, spin-polarised, light settings): 2.7 min on 4 vCPUs (Intel Xeon).", "r²SCAN+rVV10 single point with independent-particle optics, 2 runs (16 atoms, 108 k-points, spin-polarised): 57 s (1 k-point for the optics, 69 empty bands) and 11 min (130 empty bands, k·p interpolation between the k-points) on 16 vCPUs (AMD EPYC).", "Together these used 6.7 vCPU-hours."]}}